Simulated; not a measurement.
{"formula": "NaCdF4", "space_group": "P2_1/c", "property": "band gap", "method": {"name": "HSE06, without phonons or spin–orbit coupling", "program": "dft", "known_error": "We have no test on such magnets, and in our tests on 44 magnetic insulators of 3d metals HSE06 missed the measured gap by 0.7 eV on average."}, "notes": ["The least direct gap is taken within one spin.", "HSE06's band edges were sought on its k-mesh, at points where the ground state's bands lie at or near their edges, and where its own levels pointed to a narrower gap. So a place that symmetry doesn't fix is usually taken from those bands, and is only rough.", "Coordinates of k are in the reciprocal axes of the conventional cell.", "The remaining notes are on the crystal's structure and ground state.", "r²SCAN can choose the wrong magnetic order, or give one to a crystal that really has none."], "structure": {"cell": {"a": 6.008, "b": 5.02, "c": 6.236, "beta": 110.14}, "sites": [["Na", "2a", 0, 0, 0], ["Cd", "2d", 0.5, 0, 0.5], ["F", "4e", 0.1699, 0.1672, 0.3631], ["F", "4e", 0.3642, 0.7048, 0.6528]], "relaxed_in": "r²SCAN", "starting_structure": "a calculated one from the Alexandria database"}, "values": {"band_gap_eV": 1.49, "gap_type": "indirect", "valence_top_at": "near k = (0, 0.15, 0)", "conduction_bottom_at": "near k = (0.4, 0.02, −0.34)", "least_direct_gap_eV": 1.54, "least_direct_gap_at": "near k = (0.3, 0.01, −0.27)", "sizes_of_the_largest_moments_within_atomic_spheres_μB": {"Cd": 0.25, "F": 0.23}}, "ground_state": {"method": "r²SCAN", "program": "dft", "energy_above_hull_meV_per_atom": 61, "band_gap_eV": 0.63, "magnetic_order": "ferromagnetic"}, "notes_on_the_results": {"notes": ["Both edges belong to the minority spin."]}, "run_times": {"this_property": ["HSE06 single point with band energies (12 atoms, 36 k-points, bands at 11 k-points, spin-polarised): 44 s on 16 vCPUs (Intel Xeon)."]}}